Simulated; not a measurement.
{"material": "amorphous ErYO₃ on 4H-SiC", "family": "amorphous insulators on GaN and silicon carbide", "design": {"channel": "4H-SiC", "host": "Y", "guest": "Er", "share": 0.5, "nitrogen": 0}, "what": "one periodic stack of partly crystallised ErYO₃ and 4H-SiC(0001), with two interfaces", "formula": "Er18Y18C120H24O66Si120", "method": "Quenched from the melt with the learned potential PET-MAD, and partly relaxed in r²SCAN (our DFT code) with the channel's inner planes held. The barriers use this stack's line-up, HSE06 edges for the channel, and dielectric-dependent PBE0 edges for the vibrating glass. The channel is two mirrored halves, whose backs are capped with hydrogen and face each other across a gap.", "check_against_measurements": {"summary": "Barriers for holes were compared with 18 photoemission values from three groups, mostly of simple oxides on GaN. A change of insulator within one group's values was 0.63 eV off, against 1.03 eV for predicting no change, but among the metal oxides alone it was hardly better than predicting no change. Barriers for electrons failed the same check (1.6 eV off, no better than no change), and oxynitrides, the interface's own dipole and the other properties are unchecked.", "properties": {"barrier for holes": {"bar": "missed, with an error in a change of 0.63 eV, where 0.5 was allowed and predicting no change gives 1.03", "least_change_taken_as_resolved": "0.65 eV"}}, "failed": {"barrier for electrons": "an error in a change of 1.63 eV, against a bar of 0.50 and 1.60 for predicting no change"}}, "known_limit": "Against 12 measured cases on GaN and SiC, ten of this method's conduction edges were within about 0.8 eV, as often high as low. MgO's was about 3 eV too low, and that of an oxide of Al and Ti 1.5 eV too high. So a change in the barrier for electrons between insulators was no better than predicting none. Where our DFT code holds a lanthanide's 4f shell in the core, it uses pslibrary's PAW files with an added f projector. That projector was set by agreement with VASP, so a repeat in VASP isn't wholly independent.", "caveats": ["The learned potential treated Er as Y. DFT has Er with its 4f shell in the core, so the edges leave out any 4f levels.", "By our own rule, a cell is partly crystallised if its cations' strongest Bragg peak is over half a perfect crystal's. Glassy ones have 0.15 to 0.4 of it, and some lie between.", "The hybrid's gaps of these glasses can miss those of real films by about 2 eV either way. Silica's is 9.9 eV against a measured 8.9 (Afanas'ev and Stesmans, 2000), and MgO's barriers on GaN are 2.3 eV for holes and 0.1 for electrons, against a measured 1.2 and 2.8 (Supardan and colleagues, 2019)."], "caution": "Some of these results are doubtful; see the notes after them.", "quench_ps": 14.1, "partly_crystallised": true, "strongest_bragg_peak_of_the_cations": 0.578, "barriers_ev": {"electrons": -0.152, "holes": 2.434}, "r2scan_gap_at_one_k_point_ev": 0.846, "largest_force_left_ev_angstrom": 0.056, "structure_from_learned_potential": {"lattice_angstrom": [[9.228, 5.328, 0.0], [-9.228, 5.328, 0.0], [0.0, 0.0, 45.265]], "sites_fractional": [["Si", 0.9967, 0.5017, 0.6072], ["Si", 0.1635, 0.8344, 0.606], ["Si", 0.9989, 0.0005, 0.6061], ["Si", 0.1744, 0.3356, 0.6043], ["Si", 0.3276, 0.6664, 0.6049], ["Si", 0.3296, 0.1645, 0.5991], ["Si", 0.4975, 0.5079, 0.6048], ["Si", 0.6654, 0.8348, 0.609], ["Si", 0.5023, 0.0039, 0.6067], ["Si", 0.6599, 0.3327, 0.6051], ["Si", 0.8294, 0.6656, 0.6058], ["Si", 0.836, 0.1701, 0.6069], ["C", 0.1619, 0.6673, 0.5914], ["C", 0.3335, 0.9991, 0.5912], ["C", 0.1632, 0.1646, 0.5899], ["C", 0.3329, 0.5037, 0.59], ["C", 0.4996, 0.8344, 0.5929], ["C", 0.4955, 0.3366, 0.5908], ["C", 0.6658, 0.6706, 0.592], ["C", 0.8311, 0.0003, 0.5927], ["C", 0.6683, 0.1699, 0.5918], ["C", 0.8294, 0.4987, 0.5918], ["C", 0.997, 0.8333, 0.5917], ["C", 0.0036, 0.3366, 0.5928], ["Si", 0.1653, 0.6663, 0.5501], ["Si", 0.3334, 0.9991, 0.5494], ["Si", 0.1653, 0.1658, 0.5487], ["Si", 0.3333, 0.501, 0.5492], ["Si", 0.5007, 0.8337, 0.5508], ["Si", 0.4996, 0.3343, 0.5491], ["Si", 0.6667, 0.6683, 0.5503], ["Si", 0.8321, 0.9993, 0.5507], ["Si", 0.6676, 0.1672, 0.5503], ["Si", 0.8331, 0.4998, 0.5502], ["Si", 0.999, 0.8329, 0.5502], ["Si", 0.0005, 0.3342, 0.5506], ["C", 0.1667, 0.5, 0.536], ["C", 0.3333, 0.8333, 0.536], ["C", 0.1667, 1.0, 0.536], ["C", 0.3333, 0.3333, 0.536], ["C", 0.5, 0.6667, 0.536], ["C", 0.5, 0.1667, 0.536], ["C", 0.6667, 0.5, 0.536], ["C", 0.8333, 0.8333, 0.536], ["C", 0.6667, 1.0, 0.536], ["C", 0.8333, 0.3333, 0.536], ["C", 0.0, 0.6667, 0.536], ["C", 0.0, 0.1667, 0.536], ["Si", 0.1667, 0.5, 0.4942], ["Si", 0.3333, 0.8333, 0.4942], ["Si", 0.1667, 1.0, 0.4942], ["Si", 0.3333, 0.3333, 0.4942], ["Si", 0.5, 0.6667, 0.4942], ["Si", 0.5, 0.1667, 0.4942], ["Si", 0.6667, 0.5, 0.4942], ["Si", 0.8333, 0.8333, 0.4942], ["Si", 0.6667, 1.0, 0.4942], ["Si", 0.8333, 0.3333, 0.4942], ["Si", 0.0, 0.6667, 0.4942], ["Si", 0.0, 0.1667, 0.4942], ["C", 0.1667, 0.6667, 0.4802], ["C", 0.3333, 0.0, 0.4802], ["C", 0.1667, 0.1667, 0.4802], ["C", 0.3333, 0.5, 0.4802], ["C", 0.5, 0.8333, 0.4802], ["C", 0.5, 0.3333, 0.4802], ["C", 0.6667, 0.6667, 0.4802], ["C", 0.8333, 0.0, 0.4802], ["C", 0.6667, 0.1667, 0.4802], ["C", 0.8333, 0.5, 0.4802], ["C", 0.0, 0.8333, 0.4802], ["C", 0.0, 0.3333, 0.4802], ["Si", 0.1667, 0.6667, 0.4385], ["Si", 0.3333, 0.0, 0.4385], ["Si", 0.1667, 0.1667, 0.4385], ["Si", 0.3333, 0.5, 0.4385], ["Si", 0.5, 0.8333, 0.4385], ["Si", 0.5, 0.3333, 0.4385], ["Si", 0.6667, 0.6667, 0.4385], ["Si", 0.8333, 0.0, 0.4385], ["Si", 0.6667, 0.1667, 0.4385], ["Si", 0.8333, 0.5, 0.4385], ["Si", 0.0, 0.8333, 0.4385], ["Si", 0.0, 0.3333, 0.4385], ["C", 1.0, 0.5, 0.4248], ["C", 0.1667, 0.8333, 0.4248], ["C", 0.0, 0.0, 0.4248], ["C", 0.1667, 0.3333, 0.4248], ["C", 0.3333, 0.6667, 0.4248], ["C", 0.3333, 0.1667, 0.4248], ["C", 0.5, 0.5, 0.4248], ["C", 0.6667, 0.8333, 0.4248], ["C", 0.5, 1.0, 0.4248], ["C", 0.6667, 0.3333, 0.4248], ["C", 0.8333, 0.6667, 0.4248], ["C", 0.8333, 0.1667, 0.4248], ["Si", 1.0, 0.5, 0.3829], ["Si", 0.1667, 0.8333, 0.3829], ["Si", 0.0, 0.0, 0.3829], ["Si", 0.1667, 0.3333, 0.3829], ["Si", 0.3333, 0.6667, 0.3829], ["Si", 0.3333, 0.1667, 0.3829], ["Si", 0.5, 0.5, 0.3829], ["Si", 0.6667, 0.8333, 0.3829], ["Si", 0.5, 1.0, 0.3829], ["Si", 0.6667, 0.3333, 0.3829], ["Si", 0.8333, 0.6667, 0.3829], ["Si", 0.8333, 0.1667, 0.3829], ["C", 0.1667, 0.6667, 0.369], ["C", 0.3333, 0.0, 0.369], ["C", 0.1667, 0.1667, 0.369], ["C", 0.3333, 0.5, 0.369], ["C", 0.5, 0.8333, 0.369], ["C", 0.5, 0.3333, 0.369], ["C", 0.6667, 0.6667, 0.369], ["C", 0.8333, 0.0, 0.369], ["C", 0.6667, 0.1667, 0.369], ["C", 0.8333, 0.5, 0.369], ["C", 0.0, 0.8333, 0.369], ["C", 0.0, 0.3333, 0.369], ["H", 0.1667, 0.6667, 0.3453], ["H", 0.3333, 0.0, 0.3453], ["H", 0.1667, 0.1667, 0.3453], ["H", 0.3333, 0.5, 0.3453], ["H", 0.5, 0.8333, 0.3453], ["H", 0.5, 0.3333, 0.3453], ["H", 0.6667, 0.6667, 0.3453], ["H", 0.8333, 0.0, 0.3453], ["H", 0.6667, 0.1667, 0.3453], ["H", 0.8333, 0.5, 0.3453], ["H", 0.0, 0.8333, 0.3453], ["H", 0.0, 0.3333, 0.3453], ["Si", 0.9997, 0.5043, 0.9995], ["Si", 0.1685, 0.8402, 0.9984], ["Si", 0.0024, 0.0014, 0.0008], ["Si", 0.1705, 0.3347, 0.9999], ["Si", 0.3237, 0.662, 0.9999], ["Si", 0.3417, 0.1714, 0.9991], ["Si", 0.4962, 0.507, 0.0005], ["Si", 0.669, 0.8343, 0.0008], ["Si", 0.502, 0.998, 0.998], ["Si", 0.6669, 0.3402, 0.9985], ["Si", 0.8357, 0.6698, 0.9993], ["Si", 0.8371, 0.1739, 0.9994], ["C", 0.1639, 0.6713, 0.0136], ["C", 0.3377, 0.0023, 0.0129], ["C", 0.1709, 0.1674, 0.0135], ["C", 0.3302, 0.5017, 0.015], ["C", 0.4984, 0.8309, 0.0129], ["C", 0.5017, 0.3396, 0.0135], ["C", 0.6694, 0.6694, 0.0141], ["C", 0.8349, 0.0046, 0.0135], ["C", 0.6667, 0.1696, 0.012], ["C", 0.8333, 0.5023, 0.0135], ["C", 0.0011, 0.835, 0.0139], ["C", 0.0025, 0.3376, 0.0135], ["Si", 0.166, 0.6676, 0.0553], ["Si", 0.3341, 0.0002, 0.055], ["Si", 0.1679, 0.1669, 0.0554], ["Si", 0.3326, 0.5002, 0.056], ["Si", 0.4994, 0.8328, 0.0552], ["Si", 0.5003, 0.3343, 0.0553], ["Si", 0.6673, 0.667, 0.0556], ["Si", 0.8337, 0.001, 0.0555], ["Si", 0.6664, 0.1672, 0.0548], ["Si", 0.8332, 0.5003, 0.0553], ["Si", 0.0003, 0.8332, 0.0555], ["Si", 0.0004, 0.3343, 0.0553], ["C", 0.1667, 0.5, 0.0694], ["C", 0.3333, 0.8333, 0.0694], ["C", 0.1667, 1.0, 0.0694], ["C", 0.3333, 0.3333, 0.0694], ["C", 0.5, 0.6667, 0.0694], ["C", 0.5, 0.1667, 0.0694], ["C", 0.6667, 0.5, 0.0694], ["C", 0.8333, 0.8333, 0.0694], ["C", 0.6667, 1.0, 0.0694], ["C", 0.8333, 0.3333, 0.0694], ["C", 0.0, 0.6667, 0.0694], ["C", 0.0, 0.1667, 0.0694], ["Si", 0.1667, 0.5, 0.1112], ["Si", 0.3333, 0.8333, 0.1112], ["Si", 0.1667, 1.0, 0.1112], ["Si", 0.3333, 0.3333, 0.1112], ["Si", 0.5, 0.6667, 0.1112], ["Si", 0.5, 0.1667, 0.1112], ["Si", 0.6667, 0.5, 0.1112], ["Si", 0.8333, 0.8333, 0.1112], ["Si", 0.6667, 1.0, 0.1112], ["Si", 0.8333, 0.3333, 0.1112], ["Si", 0.0, 0.6667, 0.1112], ["Si", 0.0, 0.1667, 0.1112], ["C", 0.1667, 0.6667, 0.1252], ["C", 0.3333, 0.0, 0.1252], ["C", 0.1667, 0.1667, 0.1252], ["C", 0.3333, 0.5, 0.1252], ["C", 0.5, 0.8333, 0.1252], ["C", 0.5, 0.3333, 0.1252], ["C", 0.6667, 0.6667, 0.1252], ["C", 0.8333, 0.0, 0.1252], ["C", 0.6667, 0.1667, 0.1252], ["C", 0.8333, 0.5, 0.1252], ["C", 0.0, 0.8333, 0.1252], ["C", 0.0, 0.3333, 0.1252], ["Si", 0.1667, 0.6667, 0.1669], ["Si", 0.3333, 0.0, 0.1669], ["Si", 0.1667, 0.1667, 0.1669], ["Si", 0.3333, 0.5, 0.1669], ["Si", 0.5, 0.8333, 0.1669], ["Si", 0.5, 0.3333, 0.1669], ["Si", 0.6667, 0.6667, 0.1669], ["Si", 0.8333, 0.0, 0.1669], ["Si", 0.6667, 0.1667, 0.1669], ["Si", 0.8333, 0.5, 0.1669], ["Si", 0.0, 0.8333, 0.1669], ["Si", 0.0, 0.3333, 0.1669], ["C", 1.0, 0.5, 0.1807], ["C", 0.1667, 0.8333, 0.1807], ["C", 0.0, 0.0, 0.1807], ["C", 0.1667, 0.3333, 0.1807], ["C", 0.3333, 0.6667, 0.1807], ["C", 0.3333, 0.1667, 0.1807], ["C", 0.5, 0.5, 0.1807], ["C", 0.6667, 0.8333, 0.1807], ["C", 0.5, 1.0, 0.1807], ["C", 0.6667, 0.3333, 0.1807], ["C", 0.8333, 0.6667, 0.1807], ["C", 0.8333, 0.1667, 0.1807], ["Si", 1.0, 0.5, 0.2225], ["Si", 0.1667, 0.8333, 0.2225], ["Si", 0.0, 0.0, 0.2225], ["Si", 0.1667, 0.3333, 0.2225], ["Si", 0.3333, 0.6667, 0.2225], ["Si", 0.3333, 0.1667, 0.2225], ["Si", 0.5, 0.5, 0.2225], ["Si", 0.6667, 0.8333, 0.2225], ["Si", 0.5, 1.0, 0.2225], ["Si", 0.6667, 0.3333, 0.2225], ["Si", 0.8333, 0.6667, 0.2225], ["Si", 0.8333, 0.1667, 0.2225], ["C", 0.1667, 0.6667, 0.2364], ["C", 0.3333, 0.0, 0.2364], ["C", 0.1667, 0.1667, 0.2364], ["C", 0.3333, 0.5, 0.2364], ["C", 0.5, 0.8333, 0.2364], ["C", 0.5, 0.3333, 0.2364], ["C", 0.6667, 0.6667, 0.2364], ["C", 0.8333, 0.0, 0.2364], ["C", 0.6667, 0.1667, 0.2364], ["C", 0.8333, 0.5, 0.2364], ["C", 0.0, 0.8333, 0.2364], ["C", 0.0, 0.3333, 0.2364], ["H", 0.1667, 0.6667, 0.2601], ["H", 0.3333, 0.0, 0.2601], ["H", 0.1667, 0.1667, 0.2601], ["H", 0.3333, 0.5, 0.2601], ["H", 0.5, 0.8333, 0.2601], ["H", 0.5, 0.3333, 0.2601], ["H", 0.6667, 0.6667, 0.2601], ["H", 0.8333, 0.0, 0.2601], ["H", 0.6667, 0.1667, 0.2601], ["H", 0.8333, 0.5, 0.2601], ["H", 0.0, 0.8333, 0.2601], ["H", 0.0, 0.3333, 0.2601], ["O", 0.7305, 0.2017, 0.9019], ["Y", 0.6627, 0.037, 0.6756], ["O", 0.932, 0.1936, 0.8457], ["O", 0.8998, 0.436, 0.8321], ["O", 0.4877, 0.5105, 0.6406], ["O", 0.5415, 0.6455, 0.9048], ["Er", 0.9089, 0.246, 0.7981], ["Er", 0.6348, 0.8185, 0.8009], ["O", 0.5118, 0.0187, 0.6417], ["O", 0.1516, 0.4509, 0.7971], ["O", 0.2313, 0.195, 0.6935], ["O", 0.5796, 0.3592, 0.9015], ["O", 0.1719, 0.677, 0.7482], ["O", 0.4612, 0.2892, 0.8094], ["O", 0.7842, 0.7671, 0.7263], ["Y", 0.1821, 0.0562, 0.9329], ["O", 0.0656, 0.9693, 0.7541], ["Y", 0.6367, 0.5271, 0.9353], ["O", 0.5799, 0.5981, 0.7884], ["Er", 0.6981, 0.2372, 0.7398], ["O", 0.4885, 0.5281, 0.9654], ["Er", 0.005, 0.0614, 0.8685], ["O", 0.7327, 0.2627, 0.6932], ["O", 0.0087, 0.0092, 0.6417], ["O", 0.4333, 0.6394, 0.7296], ["O", 0.5048, 0.0944, 0.8489], ["O", 0.849, 0.1838, 0.9626], ["Er", 0.466, 0.0842, 0.8009], ["O", 0.5895, 0.8012, 0.8464], ["O", 0.8383, 0.6676, 0.9628], ["O", 0.1675, 0.8407, 0.6413], ["Y", 0.0836, 0.436, 0.8532], ["Er", 0.5825, 0.5545, 0.7384], ["O", 0.3608, 0.1716, 0.963], ["O", 0.2274, 0.6797, 0.8479], ["Y", 0.3629, 0.4225, 0.8026], ["O", 0.1807, 0.474, 0.6929], ["Er", 0.2712, 0.1486, 0.7374], ["O", 0.8469, 0.1746, 0.6428], ["O", 0.9979, 0.5077, 0.963], ["O", 0.8376, 0.0094, 0.7884], ["Er", 0.4308, 0.2792, 0.8622], ["Y", 0.0134, 0.6828, 0.9314], ["O", 0.4006, 0.8153, 0.6898], ["Y", 0.0467, 0.9276, 0.8053], ["Er", 0.7863, 0.4698, 0.6737], ["O", 0.0539, 0.1651, 0.9126], ["Er", 0.1816, 0.4658, 0.7417], ["O", 0.8785, 0.0335, 0.692], ["O", 0.9477, 0.2626, 0.7478], ["O", 0.2406, 0.912, 0.8121], ["O", 0.9689, 0.6833, 0.6942], ["Y", 0.5407, 0.1698, 0.9307], ["O", 0.3018, 0.6532, 0.964], ["Er", 0.0346, 0.3578, 0.9361], ["O", 0.9642, 0.6938, 0.792], ["Y", 0.7355, 0.7144, 0.8716], ["O", 0.6667, 0.8333, 0.646], ["Y", 0.4251, 0.6257, 0.6778], ["Y", 0.4123, 0.3001, 0.662], ["O", 0.7047, 0.2405, 0.7898], ["O", 0.1751, 0.3328, 0.9643], ["O", 0.8254, 0.6172, 0.9023], ["O", 0.785, 0.935, 0.8922], ["O", 0.4424, 0.0944, 0.7478], ["O", 0.5625, 0.456, 0.6941], ["O", 0.6302, 0.3334, 0.6404], ["Er", 0.1819, 0.6925, 0.7997], ["O", 0.8868, 0.8604, 0.8392], ["O", 0.6543, 0.0075, 0.7293], ["O", 0.0272, 0.4893, 0.8972], ["O", 0.662, 0.3512, 0.9622], ["O", 0.3146, 0.4369, 0.8513], ["Y", 0.8605, 0.007, 0.7395], ["O", 0.0002, 0.9953, 0.9646], ["Er", 0.6541, 0.0279, 0.8709], ["Y", 0.7898, 0.4209, 0.8794], ["O", 0.3096, 0.6504, 0.6403], ["O", 0.6759, 0.8383, 0.9641], ["O", 0.5083, 0.9868, 0.9613], ["O", 0.2063, 0.3227, 0.639], ["O", 0.3168, 0.3567, 0.7553], ["Y", 0.1652, 0.6899, 0.6722], ["O", 0.4513, 0.846, 0.7877], ["O", 0.446, 0.8679, 0.8952], ["O", 0.8201, 0.661, 0.6417], ["O", 0.198, 0.092, 0.8458], ["Y", 0.4818, 0.7761, 0.9386], ["O", 0.6684, 0.497, 0.8482], ["O", 0.1642, 0.8535, 0.9621], ["O", 0.0925, 0.8727, 0.9], ["Er", 0.2701, 0.9229, 0.8676], ["Y", 0.4234, 0.8471, 0.7375], ["Er", 0.9537, 0.7043, 0.7426], ["O", 0.7511, 0.4828, 0.75], ["Er", 0.8452, 0.0096, 0.9372], ["O", 0.3541, 0.1081, 0.8992], ["Y", 0.8775, 0.8382, 0.6734], ["Er", 0.4039, 0.6631, 0.8704], ["O", 0.986, 0.5069, 0.6433], ["Y", 0.0509, 0.2386, 0.6735], ["Er", 0.7413, 0.4736, 0.8041]]}, "structure_after_r2scan": {"lattice_angstrom": [[9.228, 5.328, 0.0], [-9.228, 5.328, 0.0], [0.0, 0.0, 45.265]], "sites_fractional": [["Si", 0.997, 0.4989, 0.6076], ["Si", 0.1613, 0.8314, 0.6069], ["Si", 0.9991, 0.9987, 0.6057], ["Si", 0.1761, 0.3346, 0.6049], ["Si", 0.3286, 0.6647, 0.6054], ["Si", 0.3292, 0.1629, 0.5957], ["Si", 0.4979, 0.5068, 0.6056], ["Si", 0.666, 0.8333, 0.6091], ["Si", 0.5039, 0.0023, 0.6076], ["Si", 0.6622, 0.3304, 0.6056], ["Si", 0.8287, 0.6626, 0.6062], ["Si", 0.838, 0.1681, 0.6074], ["C", 0.1626, 0.6661, 0.5922], ["C", 0.333, 0.9972, 0.5924], ["C", 0.1631, 0.1634, 0.5897], ["C", 0.3339, 0.5025, 0.5904], ["C", 0.4995, 0.8332, 0.5933], ["C", 0.4963, 0.3345, 0.5917], ["C", 0.6661, 0.6684, 0.5924], ["C", 0.8319, 0.9991, 0.5929], ["C", 0.6692, 0.1678, 0.5924], ["C", 0.83, 0.4969, 0.5922], ["C", 0.9966, 0.8312, 0.5921], ["C", 0.0046, 0.3348, 0.5933], ["Si", 0.165, 0.6659, 0.5504], ["Si", 0.3332, 0.9982, 0.5492], ["Si", 0.1648, 0.1657, 0.5483], ["Si", 0.3335, 0.5012, 0.5495], ["Si", 0.501, 0.8335, 0.551], ["Si", 0.4999, 0.3344, 0.5488], ["Si", 0.6665, 0.6681, 0.5505], ["Si", 0.832, 0.9989, 0.5508], ["Si", 0.6682, 0.1667, 0.5505], ["Si", 0.8334, 0.4993, 0.5504], ["Si", 0.9985, 0.832, 0.5503], ["Si", 0.0009, 0.3342, 0.5508], ["C", 0.1667, 0.5, 0.536], ["C", 0.3333, 0.8333, 0.536], ["C", 0.1667, 1.0, 0.536], ["C", 0.3333, 0.3333, 0.536], ["C", 0.5, 0.6667, 0.536], ["C", 0.5, 0.1667, 0.536], ["C", 0.6667, 0.5, 0.536], ["C", 0.8333, 0.8333, 0.536], ["C", 0.6667, 1.0, 0.536], ["C", 0.8333, 0.3333, 0.536], ["C", 0.0, 0.6667, 0.536], ["C", 0.0, 0.1667, 0.536], ["Si", 0.1667, 0.5, 0.4942], ["Si", 0.3333, 0.8333, 0.4942], ["Si", 0.1667, 1.0, 0.4942], ["Si", 0.3333, 0.3333, 0.4942], ["Si", 0.5, 0.6667, 0.4942], ["Si", 0.5, 0.1667, 0.4942], ["Si", 0.6667, 0.5, 0.4942], ["Si", 0.8333, 0.8333, 0.4942], ["Si", 0.6667, 1.0, 0.4942], ["Si", 0.8333, 0.3333, 0.4942], ["Si", 0.0, 0.6667, 0.4942], ["Si", 0.0, 0.1667, 0.4942], ["C", 0.1667, 0.6667, 0.4802], ["C", 0.3333, 0.0, 0.4802], ["C", 0.1667, 0.1667, 0.4802], ["C", 0.3333, 0.5, 0.4802], ["C", 0.5, 0.8333, 0.4802], ["C", 0.5, 0.3333, 0.4802], ["C", 0.6667, 0.6667, 0.4802], ["C", 0.8333, 0.0, 0.4802], ["C", 0.6667, 0.1667, 0.4802], ["C", 0.8333, 0.5, 0.4802], ["C", 0.0, 0.8333, 0.4802], ["C", 0.0, 0.3333, 0.4802], ["Si", 0.1667, 0.6667, 0.4385], ["Si", 0.3333, 0.0, 0.4385], ["Si", 0.1667, 0.1667, 0.4385], ["Si", 0.3333, 0.5, 0.4385], ["Si", 0.5, 0.8333, 0.4385], ["Si", 0.5, 0.3333, 0.4385], ["Si", 0.6667, 0.6667, 0.4385], ["Si", 0.8333, 0.0, 0.4385], ["Si", 0.6667, 0.1667, 0.4385], ["Si", 0.8333, 0.5, 0.4385], ["Si", 0.0, 0.8333, 0.4385], ["Si", 0.0, 0.3333, 0.4385], ["C", 1.0, 0.5, 0.4248], ["C", 0.1667, 0.8333, 0.4248], ["C", 0.0, 0.0, 0.4248], ["C", 0.1667, 0.3333, 0.4248], ["C", 0.3333, 0.6667, 0.4248], ["C", 0.3333, 0.1667, 0.4248], ["C", 0.5, 0.5, 0.4248], ["C", 0.6667, 0.8333, 0.4248], ["C", 0.5, 1.0, 0.4248], ["C", 0.6667, 0.3333, 0.4248], ["C", 0.8333, 0.6667, 0.4248], ["C", 0.8333, 0.1667, 0.4248], ["Si", 1.0, 0.5, 0.3829], ["Si", 0.1667, 0.8333, 0.3829], ["Si", 0.0, 0.0, 0.3829], ["Si", 0.1667, 0.3333, 0.3829], ["Si", 0.3333, 0.6667, 0.3829], ["Si", 0.3333, 0.1667, 0.3829], ["Si", 0.5, 0.5, 0.3829], ["Si", 0.6667, 0.8333, 0.3829], ["Si", 0.5, 1.0, 0.3829], ["Si", 0.6667, 0.3333, 0.3829], ["Si", 0.8333, 0.6667, 0.3829], ["Si", 0.8333, 0.1667, 0.3829], ["C", 0.1667, 0.6667, 0.369], ["C", 0.3333, 0.0, 0.369], ["C", 0.1667, 0.1667, 0.369], ["C", 0.3333, 0.5, 0.369], ["C", 0.5, 0.8333, 0.369], ["C", 0.5, 0.3333, 0.369], ["C", 0.6667, 0.6667, 0.369], ["C", 0.8333, 0.0, 0.369], ["C", 0.6667, 0.1667, 0.369], ["C", 0.8333, 0.5, 0.369], ["C", 0.0, 0.8333, 0.369], ["C", 0.0, 0.3333, 0.369], ["H", 0.1667, 0.6667, 0.3453], ["H", 0.3333, 0.0, 0.3453], ["H", 0.1667, 0.1667, 0.3453], ["H", 0.3333, 0.5, 0.3453], ["H", 0.5, 0.8333, 0.3453], ["H", 0.5, 0.3333, 0.3453], ["H", 0.6667, 0.6667, 0.3453], ["H", 0.8333, 0.0, 0.3453], ["H", 0.6667, 0.1667, 0.3453], ["H", 0.8333, 0.5, 0.3453], ["H", 0.0, 0.8333, 0.3453], ["H", 0.0, 0.3333, 0.3453], ["Si", 0.9996, 0.4997, 0.9998], ["Si", 0.1673, 0.837, 0.999], ["Si", 0.0016, 0.999, 0.0006], ["Si", 0.171, 0.333, 0.9998], ["Si", 0.3239, 0.6609, 0.0003], ["Si", 0.3409, 0.1684, 0.9989], ["Si", 0.4978, 0.5073, 0.0002], ["Si", 0.6708, 0.8339, 0.001], ["Si", 0.501, 0.9932, 0.9983], ["Si", 0.6667, 0.3355, 0.9988], ["Si", 0.8349, 0.6662, 0.9993], ["Si", 0.8367, 0.1699, 0.9997], ["C", 0.1632, 0.6685, 0.0137], ["C", 0.3371, 0.9997, 0.0129], ["C", 0.1706, 0.1653, 0.0131], ["C", 0.3311, 0.5, 0.0148], ["C", 0.4991, 0.8283, 0.0132], ["C", 0.5016, 0.3382, 0.013], ["C", 0.6701, 0.6681, 0.014], ["C", 0.8357, 0.0027, 0.0138], ["C", 0.6664, 0.1662, 0.0121], ["C", 0.8333, 0.4991, 0.0134], ["C", 1.0, 0.8327, 0.0138], ["C", 0.0025, 0.3344, 0.0136], ["Si", 0.1657, 0.6671, 0.0554], ["Si", 0.334, 0.9997, 0.0549], ["Si", 0.1678, 0.1664, 0.0552], ["Si", 0.3328, 0.4998, 0.0558], ["Si", 0.4994, 0.8321, 0.0553], ["Si", 0.5001, 0.3342, 0.0551], ["Si", 0.6675, 0.6668, 0.0556], ["Si", 0.8338, 0.0007, 0.0556], ["Si", 0.6664, 0.1666, 0.0548], ["Si", 0.8332, 0.4997, 0.0552], ["Si", 0.9999, 0.8328, 0.0554], ["Si", 0.0004, 0.3336, 0.0553], ["C", 0.1667, 0.5, 0.0694], ["C", 0.3333, 0.8333, 0.0694], ["C", 0.1667, 1.0, 0.0694], ["C", 0.3333, 0.3333, 0.0694], ["C", 0.5, 0.6667, 0.0694], ["C", 0.5, 0.1667, 0.0694], ["C", 0.6667, 0.5, 0.0694], ["C", 0.8333, 0.8333, 0.0694], ["C", 0.6667, 1.0, 0.0694], ["C", 0.8333, 0.3333, 0.0694], ["C", 0.0, 0.6667, 0.0694], ["C", 0.0, 0.1667, 0.0694], ["Si", 0.1667, 0.5, 0.1112], ["Si", 0.3333, 0.8333, 0.1112], ["Si", 0.1667, 1.0, 0.1112], ["Si", 0.3333, 0.3333, 0.1112], ["Si", 0.5, 0.6667, 0.1112], ["Si", 0.5, 0.1667, 0.1112], ["Si", 0.6667, 0.5, 0.1112], ["Si", 0.8333, 0.8333, 0.1112], ["Si", 0.6667, 1.0, 0.1112], ["Si", 0.8333, 0.3333, 0.1112], ["Si", 0.0, 0.6667, 0.1112], ["Si", 0.0, 0.1667, 0.1112], ["C", 0.1667, 0.6667, 0.1252], ["C", 0.3333, 0.0, 0.1252], ["C", 0.1667, 0.1667, 0.1252], ["C", 0.3333, 0.5, 0.1252], ["C", 0.5, 0.8333, 0.1252], ["C", 0.5, 0.3333, 0.1252], ["C", 0.6667, 0.6667, 0.1252], ["C", 0.8333, 0.0, 0.1252], ["C", 0.6667, 0.1667, 0.1252], ["C", 0.8333, 0.5, 0.1252], ["C", 0.0, 0.8333, 0.1252], ["C", 0.0, 0.3333, 0.1252], ["Si", 0.1667, 0.6667, 0.1669], ["Si", 0.3333, 0.0, 0.1669], ["Si", 0.1667, 0.1667, 0.1669], ["Si", 0.3333, 0.5, 0.1669], ["Si", 0.5, 0.8333, 0.1669], ["Si", 0.5, 0.3333, 0.1669], ["Si", 0.6667, 0.6667, 0.1669], ["Si", 0.8333, 0.0, 0.1669], ["Si", 0.6667, 0.1667, 0.1669], ["Si", 0.8333, 0.5, 0.1669], ["Si", 0.0, 0.8333, 0.1669], ["Si", 0.0, 0.3333, 0.1669], ["C", 1.0, 0.5, 0.1807], ["C", 0.1667, 0.8333, 0.1807], ["C", 0.0, 0.0, 0.1807], ["C", 0.1667, 0.3333, 0.1807], ["C", 0.3333, 0.6667, 0.1807], ["C", 0.3333, 0.1667, 0.1807], ["C", 0.5, 0.5, 0.1807], ["C", 0.6667, 0.8333, 0.1807], ["C", 0.5, 1.0, 0.1807], ["C", 0.6667, 0.3333, 0.1807], ["C", 0.8333, 0.6667, 0.1807], ["C", 0.8333, 0.1667, 0.1807], ["Si", 1.0, 0.5, 0.2225], ["Si", 0.1667, 0.8333, 0.2225], ["Si", 0.0, 0.0, 0.2225], ["Si", 0.1667, 0.3333, 0.2225], ["Si", 0.3333, 0.6667, 0.2225], ["Si", 0.3333, 0.1667, 0.2225], ["Si", 0.5, 0.5, 0.2225], ["Si", 0.6667, 0.8333, 0.2225], ["Si", 0.5, 1.0, 0.2225], ["Si", 0.6667, 0.3333, 0.2225], ["Si", 0.8333, 0.6667, 0.2225], ["Si", 0.8333, 0.1667, 0.2225], ["C", 0.1667, 0.6667, 0.2364], ["C", 0.3333, 0.0, 0.2364], ["C", 0.1667, 0.1667, 0.2364], ["C", 0.3333, 0.5, 0.2364], ["C", 0.5, 0.8333, 0.2364], ["C", 0.5, 0.3333, 0.2364], ["C", 0.6667, 0.6667, 0.2364], ["C", 0.8333, 0.0, 0.2364], ["C", 0.6667, 0.1667, 0.2364], ["C", 0.8333, 0.5, 0.2364], ["C", 0.0, 0.8333, 0.2364], ["C", 0.0, 0.3333, 0.2364], ["H", 0.1667, 0.6667, 0.2601], ["H", 0.3333, 0.0, 0.2601], ["H", 0.1667, 0.1667, 0.2601], ["H", 0.3333, 0.5, 0.2601], ["H", 0.5, 0.8333, 0.2601], ["H", 0.5, 0.3333, 0.2601], ["H", 0.6667, 0.6667, 0.2601], ["H", 0.8333, 0.0, 0.2601], ["H", 0.6667, 0.1667, 0.2601], ["H", 0.8333, 0.5, 0.2601], ["H", 0.0, 0.8333, 0.2601], ["H", 0.0, 0.3333, 0.2601], ["O", 0.7336, 0.1738, 0.9028], ["Y", 0.67, 0.0302, 0.6754], ["O", 0.9643, 0.1844, 0.8427], ["O", 0.9067, 0.4125, 0.8318], ["O", 0.4913, 0.5071, 0.6416], ["O", 0.5465, 0.6245, 0.9036], ["Er", 0.917, 0.2346, 0.7981], ["Er", 0.6368, 0.8038, 0.8003], ["O", 0.5124, 0.0157, 0.6429], ["O", 0.1638, 0.442, 0.7966], ["O", 0.242, 0.183, 0.694], ["O", 0.5831, 0.3387, 0.9008], ["O", 0.1818, 0.6627, 0.7493], ["O", 0.4491, 0.2584, 0.8104], ["O", 0.7933, 0.7549, 0.7325], ["Y", 0.1815, 0.0422, 0.933], ["O", 0.0805, 0.9667, 0.7558], ["Y", 0.6362, 0.5078, 0.9349], ["O", 0.5818, 0.5854, 0.7886], ["Er", 0.7024, 0.2229, 0.7404], ["O", 0.4977, 0.5367, 0.9647], ["Er", 0.0082, 0.0447, 0.8687], ["O", 0.7404, 0.2589, 0.6943], ["O", 0.0145, 0.011, 0.6414], ["O", 0.4453, 0.631, 0.7296], ["O", 0.5135, 0.0808, 0.8495], ["O", 0.8491, 0.1755, 0.9628], ["Er", 0.475, 0.0723, 0.8017], ["O", 0.5965, 0.7848, 0.8455], ["O", 0.8356, 0.6586, 0.9627], ["O", 0.1584, 0.8341, 0.6426], ["Y", 0.0952, 0.4199, 0.8533], ["Er", 0.593, 0.5469, 0.7398], ["O", 0.3593, 0.1662, 0.9626], ["O", 0.2371, 0.6626, 0.8478], ["Y", 0.3698, 0.4069, 0.8031], ["O", 0.1878, 0.4622, 0.694], ["Er", 0.2828, 0.1405, 0.738], ["O", 0.8516, 0.1712, 0.6435], ["O", 0.9979, 0.4967, 0.9631], ["O", 0.831, 0.999, 0.7886], ["Er", 0.4341, 0.2536, 0.8621], ["Y", 0.0131, 0.6717, 0.9326], ["O", 0.3982, 0.8044, 0.6908], ["Y", 0.0615, 0.9131, 0.8064], ["Er", 0.7933, 0.4626, 0.6739], ["O", 0.0536, 0.1523, 0.912], ["Er", 0.1901, 0.454, 0.7425], ["O", 0.8863, 0.0199, 0.6928], ["O", 0.9597, 0.2534, 0.7487], ["O", 0.2533, 0.898, 0.8136], ["O", 0.9717, 0.6736, 0.6956], ["Y", 0.5436, 0.1527, 0.9316], ["O", 0.302, 0.6516, 0.9644], ["Er", 0.0292, 0.3441, 0.9365], ["O", 0.9784, 0.678, 0.7929], ["Y", 0.7438, 0.696, 0.8708], ["O", 0.6699, 0.8339, 0.6461], ["Y", 0.4267, 0.6179, 0.6784], ["Y", 0.4269, 0.3007, 0.6634], ["O", 0.7122, 0.2293, 0.79], ["O", 0.1762, 0.3328, 0.9642], ["O", 0.8261, 0.5948, 0.9024], ["O", 0.7905, 0.9175, 0.8917], ["O", 0.4534, 0.0873, 0.7489], ["O", 0.5738, 0.4476, 0.6955], ["O", 0.6351, 0.3305, 0.6411], ["Er", 0.2003, 0.6826, 0.8], ["O", 0.8992, 0.8465, 0.8395], ["O", 0.6618, 0.0002, 0.7292], ["O", 0.0272, 0.4661, 0.8968], ["O", 0.6614, 0.3402, 0.9623], ["O", 0.3263, 0.4232, 0.8515], ["Y", 0.8699, 0.9975, 0.7407], ["O", 0.9983, 0.9931, 0.9641], ["Er", 0.6472, 0.9995, 0.8722], ["Y", 0.7926, 0.398, 0.8793], ["O", 0.3115, 0.6468, 0.6409], ["O", 0.6821, 0.8417, 0.9643], ["O", 0.5064, 0.976, 0.962], ["O", 0.2112, 0.3181, 0.6393], ["O", 0.3239, 0.3445, 0.7552], ["Y", 0.1684, 0.6828, 0.6722], ["O", 0.4546, 0.8301, 0.7882], ["O", 0.4524, 0.8445, 0.8951], ["O", 0.8206, 0.6545, 0.6423], ["O", 0.2051, 0.0683, 0.8491], ["Y", 0.485, 0.745, 0.9393], ["O", 0.6796, 0.4776, 0.8469], ["O", 0.16, 0.847, 0.9625], ["O", 0.0943, 0.8559, 0.8999], ["Er", 0.2708, 0.9069, 0.8686], ["Y", 0.4298, 0.8357, 0.738], ["Er", 0.9573, 0.6887, 0.7441], ["O", 0.7608, 0.473, 0.7518], ["Er", 0.8457, 0.0056, 0.9362], ["O", 0.3593, 0.0862, 0.8999], ["Y", 0.9007, 0.8365, 0.6724], ["Er", 0.4136, 0.6471, 0.8696], ["O", 0.9857, 0.5014, 0.644], ["Y", 0.0567, 0.2266, 0.6736], ["Er", 0.7648, 0.4614, 0.8044]]}, "definitions": "The barrier for holes is the channel's valence edge less the insulator's, and that for electrons is the insulator's conduction edge less the channel's. By our own rule, the glass's valence edge passes over one filled level for every 20 anions, which in oxides usually puts it 0.2 to 0.7 eV under the highest, and with nitrogen can put it further. Its conduction edge passes over up to as many empty levels that are spread over fewer than ten atoms.", "notes_on_the_results": {"caveats": ["Half or more of this design's stacks partly crystallised, so its mean barriers aren't those of a wholly amorphous insulator."]}, "run_times": ["r²SCAN and HSE06 on the channel's crystal in our DFT code (8 atoms): 8 s on 16 vCPUs (Intel Xeon).", "melt, quench and vibrations of the glass with PET-MAD, 6 runs (100 atoms): 722 to 1,623 s each on 4 vCPUs (Intel Xeon).", "r²SCAN relaxation of the glass in our DFT code, 6 runs (100 atoms): 269 to 690 s each on 16 vCPUs (Intel Xeon).", "levels of the glass in our DFT code, once with HSE06 and twice with dielectric-dependent PBE0, 6 runs (100 atoms): 216 to 736 s each on 16 vCPUs (AMD EPYC, Intel Xeon).", "melt and quench of the insulator on the channel with PET-MAD, 10 runs (270 atoms): 977 to 1,685 s each on 16 vCPUs (AMD EPYC, Intel Xeon).", "r²SCAN relaxation of the stack in our DFT code, 10 runs (366 atoms): 201 to 440 s each on 16 vCPUs (AMD EPYC, Intel Xeon)."]}